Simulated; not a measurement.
{"formula": "Hf3Si", "space_group": "I4/mmm", "property": "surface energy and work function", "of": {"face": "(1 0 1)", "termination": "half a plane of Si, with Hf at 0.94 Å beneath it as cut"}, "method": {"name": "r²SCAN on a slab", "program": "dft", "known_error": "In our r²SCAN tests, work functions were 0.2 eV too low on average and up to 0.7 (37 faces of 16 crystals), and five elements' mean surface energies within 21% of measurement; compounds' are untested."}, "notes": ["The surface stress is rough: in our test on one face of a metal, it went from 0.8 to 1.9 N/m with the mesh and the thickness.", "The cut leaves half of one plane on each side, and a face that ends in a whole plane can have very different values.", "The cut breaks 28.9 Hf–Si (2.92 to 3.08 Å) and 19.3 Hf–Hf (2.92 to 3.08 Å) bonds per nm², for the two new faces together.", "The slab is bare and stoichiometric. A learned potential (PET-OMat) chose its cut and starting positions, from which r²SCAN relaxed it. A reconstruction may have been missed, and no other thickness was tried.", "The values leave out spin–orbit coupling."], "caution": "Some of these results are doubtful; see the notes after them.", "values": {"surface_energy_J_per_m2": 1.81, "work_function_eV": 3.93, "tensile_surface_stress_averaged_over_directions_N_per_m": 2.4, "outer_atoms_move_out_from_slab_middle_A": {"Si": -0.38}}, "structure": {"cell": {"a": 4.135, "c": 9.158}, "sites": [["Hf", "2a", 0, 0, 0], ["Hf", "4d", 0, 0.5, 0.25], ["Si", "2b", 0, 0, 0.5]], "relaxed_in": "r²SCAN", "starting_structure": "a guess, made by putting other elements into a known structure and scaling its cell", "slab": {"atoms": 32, "thickness_A": 15.1, "surface_cell": {"a": 5.43, "b": 7.98, "gamma": 106.6}}}, "ground_state": {"method": "r²SCAN", "program": "dft", "energy_above_hull_meV_per_atom": 323, "magnetic_order": "none"}, "notes_on_the_results": {"notes": ["Another cut of this face gives 1.87 J/m², as the mean of its two sides.", "Another cut of this face, which the learned potential puts about as low or lower, wasn't calculated to the end or failed a check.", "The remaining notes are on the crystal's structure and ground state.", "Another structure of this formula, one built by analogy with a form of Hf₃Ge, in space group P4_2/n, lies 284 meV per atom below the crystal."]}, "run_times": {"this_property": ["The learned potential PET-OMat, first guess at the structure, which DFT may not use (4 atoms): 9 s on 4 vCPUs (AMD EPYC).", "The learned potential PET-OMat, screening and relaxations of candidate slabs, 3 runs (at most 112 atoms): from 19 s (1 face) to 3.2 min (13 faces) on 16 vCPUs, summing to 4.1 min.", "r²SCAN relaxation in a fixed cell, 5 runs (cell with vacuum): from 17 s (12 atoms, 81 k-points, 5 steps) to 3.1 min (32 atoms, 35 k-points, 8 steps) on 16 vCPUs (AMD EPYC), summing to 6.4 min.", "r²SCAN single point, 4 runs: from 36 s (4 atoms, 2,940 k-points) to 67 s (4 atoms, 2,700 k-points) on 4 vCPUs (AMD EPYC), summing to 3.4 min.", "r²SCAN single point, 5 runs: from 26 s (8 atoms, 1,260 k-points) to 3.7 min (32 atoms, 70 k-points, cell with vacuum) on 16 vCPUs, summing to 7.6 min.", "Together these used 5.1 vCPU-hours.", "These runs were for 5 cuts of its faces together."]}}